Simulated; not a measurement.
{"formula": "La5AuGa2", "space_group": "I4/mcm", "property": "Bader charges", "method": {"name": "r²SCAN, with Bader's analysis of the density", "program": "our DFT code", "known_error": "In our tests on over 100 crystals, our DFT code's and VASP's mean charges of an element differed by 0.01 e in the median, and by about 0.3 e at most, in perchlorates, where our DFT code's match a calculation with all the electrons."}, "notes": ["A Bader charge is not an oxidation state: in a salt it's usually smaller, and in an alloy it also counts how the atoms share the space.", "Our own script averages the atoms' charges, and gives any maximum of the density on a bond between two like atoms of a non-metal or metalloid to those atoms.", "Electrons between the atoms, as in an electride, count as an atom's unless the density has a maximum there.", "The values leave out spin–orbit coupling."], "caution": "The crystal's structure or ground state is in some doubt; see the notes after the results.", "structure": {"cell": {"a": 7.869, "c": 15.448}, "sites": [["La", "4c", 0, 0, 0], ["La", "16l", 0.1752, 0.6752, 0.149], ["Au", "4a", 0, 0, 0.25], ["Ga", "8h", 0.3856, 0.8856, 0]], "relaxed_in": "r²SCAN", "starting_structure": "a calculated one from the Alexandria database"}, "values": {"mean_charges_e": {"La": 1.01, "Au": -2.13, "Ga": -1.47}, "mean_basin_volumes_Å3": {"La": 28.4, "Au": 38.3, "Ga": 29.5}}, "ground_state": {"method": "r²SCAN", "program": "our DFT code", "energy_above_hull_meV_per_atom": 40, "magnetic_order": "ferromagnetic", "kind_of_order_is_decided_in_this_method": false}, "notes_on_the_results": {"notes": ["The remaining notes are on the crystal's structure and ground state.", "The magnetic order is undecided, since a rougher run with opposed spins, which are slight within the atomic spheres, ended near or below parallel spins and wasn't followed up. DFT often gives a metal weak moments that the real one lacks, so this one's may not be real."]}, "run_times": {"this_property": ["Our DFT code, r²SCAN single point with Bader charges (16 atoms, 200 k-points, spin-polarised): 59 s on 16 vCPUs (AMD EPYC)."]}}